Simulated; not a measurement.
{"formula": "Sr3Fe3NbSi2O14", "space_group": "P321", "property": "vacancy", "of": {"defect": "Sr vacancy", "charge": 0}, "method": {"name": "r²SCAN+U (U = 2.5 eV on Fe) supercell, relaxed in a fixed cell", "program": "dft", "known_error": ""}, "notes": ["Only the neutral defect was calculated, though in a crystal with a gap a charged one may cost less.", "The remaining notes are on the crystal's structure and ground state.", "In our tests on oxides, the gap in r²SCAN with a U missed measured ones by 0.5 eV on average, and was about as often too wide as too narrow.", "r²SCAN+U can choose the wrong magnetic order, or give one to a crystal that really has none."], "caution": "The crystal's structure or ground state is in some doubt; see the notes after the results.", "values": {"formation_energy_with_its_atom_put_in_its_element_eV": null, "element_as": null, "change_of_net_moment_muB": null}, "structure": {"cell": {"a": 8.321, "c": 5.141}, "sites": [["Sr", "3e", 0.4302, 0, 0], ["Fe", "3f", 0.7519, 0, 0.5], ["Nb", "1a", 0, 0, 0], ["Si", "2d", "1/3", "2/3", 0.4605], ["O", "2d", "1/3", "2/3", 0.7718], ["O", "6g", 0.0842, 0.2188, 0.7689], ["O", "6g", 0.1669, 0.6923, 0.3289]], "relaxed_in": "r²SCAN+U (U = 2.5 eV on Fe)", "starting_structure": "a calculated one from the Materials Cloud three-dimensional crystals database, as copied in the data set Massive Atomic Diversity"}, "ground_state": {"method": "r²SCAN+U", "program": "dft", "energy_above_hull_meV_per_atom": 13, "magnetic_order": "ferrimagnetic", "kind_of_order_is_decided_in_this_method": false}, "notes_on_the_results": {"notes": ["Its energy isn't settled. Of the 94 atoms over 5.1 Å away, it moves 1 by more than the 0.5 Å that is allowed. The largest such move is O's 0.55 Å, so the supercell may be too small for it, or the crystal unstable. In a supercell of 138 atoms that repeats every 10.3 Å, the calculation gave 10.15 eV for the vacancy on Sr, against fcc Sr (space group Fm-3m, ferromagnetic in r²SCAN, unlike the real metal; the moments lower that metal by about 8 meV per Sr atom). The cell's net moment changed by −2.00 μB. A lone vacancy's energy in this crystal may be very different, so nothing here counts as a value. A learned potential (PET-OMat) finds the crystal itself ready to distort, which may be its own error, so DFT started from the undistorted crystal. There was no general search for other minima, and one may be lower. Two further starting structures for DFT, on one of the sites, had a new bond between two of the vacancy's anions. One of those gave the lowest form, though those anions moved apart again. Such a starting structure might lower another site too.", "The remaining notes are on the crystal's structure and ground state.", "The magnetic order is undecided, since most of the net moment is that of Fe spins, alone or in chains or layers, on which the other spins' couplings largely cancel, and no order was obtained that differs only in that these alternate.", "A non-collinear magnetic order, of which none was calculated, is likely to be lower.", "In its magnetic order, a distortion shifts atoms by up to 0.02 Å, which is averaged out in the structure that is given."]}, "run_times": {"this_property": ["The learned potential PET-OMat, relaxations of a supercell with a vacancy (137 atoms, 2 defect positions): 4.5 min on 16 vCPUs (AMD EPYC).", "r²SCAN+U relaxation in a fixed cell, 14 runs (6 k-points, spin-polarised): from 5.5 min (137 atoms, 10 steps) to 20 min (137 atoms, 19 steps) on 16 vCPUs, summing to 2.8 h.", "r²SCAN+U single point (23 atoms, 36 k-points, spin-polarised): 46 s on 4 vCPUs (Intel Xeon).", "r²SCAN+U single point, 6 runs (spin-polarised): from 33 s (23 atoms, 72 k-points) to 12 min (137 atoms, 12 k-points) on 16 vCPUs (Intel Xeon), summing to 36 min.", "Together these used 56 vCPU-hours.", "Its runs, timed or not, include those on the perfect crystal, but not any shared ones behind its element's energy."]}}